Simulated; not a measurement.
{"formula": "Sr2MnHfO6", "space_group": "Fm-3m", "property": "band gap and magnetic moments under pressure", "method": {"name": "r²SCAN+U (U = 1.7 eV on Mn), from cells of slightly less and more volume with the shape and atoms relaxed, at 0 K", "program": "dft", "known_error": "In our tests of r²SCAN on nine mostly stiff crystals without moments, the gap's dE/d ln V was on average 1.0 eV from the measured one and its dE/dP 7 meV per GPa, though a soft crystal's error per GPa can be many times that, and those tests say nothing of a magnet's slopes."}, "notes": ["The slopes leave out spin–orbit coupling, which can change them.", "The remaining notes are on the crystal's structure and ground state.", "In our tests on oxides, the gap in r²SCAN with a U missed measured ones by 0.5 eV on average, and was about as often too wide as too narrow.", "r²SCAN+U can choose the wrong magnetic order, or give one to a crystal that really has none."], "caution": "Some of these results are doubtful; see the notes after them.", "structure": {"cell": {"a": 7.893}, "sites": [["Sr", "8c", 0.25, 0.25, 0.25], ["Mn", "4a", 0, 0, 0], ["Hf", "4b", 0.5, 0.5, 0.5], ["O", "24e", 0.2402, 0, 0]], "relaxed_in": "r²SCAN+U (U = 1.7 eV on Mn)", "starting_structure": "a guess, made by putting other elements into a known structure and scaling its cell"}, "values": {"gap_slope_with_pressure_meV_per_GPa": 44.2, "gap_slope_with_log_volume_eV": -8.1, "least_direct_gap_slope_with_log_volume_eV": -8.1, "log_moment_slope_with_log_volume": 0.47, "hydrostatic_bulk_modulus_GPa": 183}, "ground_state": {"method": "r²SCAN+U", "program": "dft", "energy_above_hull_meV_per_atom": 0, "band_gap_eV": 2.32, "band_gap_with_spin_orbit_eV": 2.32, "magnetic_order": "antiferromagnetic"}, "notes_on_the_results": {"notes": ["With 2% less and more volume (steps of 0.02 in ln V), and the shape and atoms relaxed, in the same magnetic order, the pressure changes by +3.83 and −3.50 GPa, which is a bulk modulus of 183 GPa.", "The r²SCAN+U gap changes by +163 meV when squeezed and by −161 meV when stretched, so dE/d ln V is −8.10 eV and dE/dP is 44.2 meV per GPa.", "The gap stays direct, so the least direct gap has nearly the same slope.", "The integral of the spin density's size, which is 0.34 μB per atom, changes by −0.89% when squeezed and by +0.99% when stretched, so d ln m/d ln V is 0.47.", "Its elastic constants didn't settle whether the structure is mechanically stable, and these results are for it with its symmetry kept.", "The remaining notes are on the crystal's structure and ground state.", "In rougher runs, whose k-points may differ, another magnetic order lies only 0.1 meV per Mn above the one that is given, and has a gap in r²SCAN+U that is about 0.4 eV wider."]}, "run_times": {"this_property": ["r²SCAN+U relaxation in a fixed cell, 5 runs (20 atoms, 150 k-points, spin-polarised): from 16 s to 30 s (both of those: 3 steps) on 16 vCPUs (Intel Xeon), summing to 1.9 min.", "r²SCAN+U single point with band energies, 3 runs (20 atoms, 150 k-points, spin-polarised): from 15 s (bands at 26 k-points) to 35 s (bands at 27 k-points) on 16 vCPUs (Intel Xeon), summing to 67 s.", "Together these used 48 vCPU-minutes."]}}